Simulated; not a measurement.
{"formula": "Li3Nd2PmSe6", "space_group": "C2/m", "property": "band gap", "method": {"name": "HSE06, without phonons or spin–orbit coupling", "program": "our DFT code", "known_error": "In our tests on six semiconductors with 4f electrons in the core, HSE06's gap was narrower than the measured one, mostly an edge of absorption, by 0.35 eV on average and by up to 0.6."}, "notes": ["Real 4f levels can lie within the gap, and absorb light below it.", "Coordinates of k are in the reciprocal axes of the conventional cell.", "The remaining notes are on the crystal's structure and ground state.", "Nd and Pm are calculated as trivalent, with their 4f electrons held in the core, so those moments and levels are left out. Their PAW files are pslibrary's, regenerated with an added f projector that was set by agreement with VASP."], "values": {"band_gap_eV": 2.13, "gap_type": "indirect", "valence_top_at": "Γ", "conduction_bottom_at": "zone-boundary point k = (0.5, 0.5, −0.5)", "least_direct_gap_eV": 2.69, "least_direct_gap_at": "zone-boundary point k = (0.5, 0.5, −0.5)"}, "structure": {"cell": {"a": 7.258, "b": 12.572, "c": 6.968, "beta": 110.31}, "sites": [["Li", "2a", 0, 0, 0], ["Li", "4g", 0, 0.3344, 0], ["Nd", "4h", 0, 0.1668, 0.5], ["Pm", "2d", 0, 0.5, 0.5], ["Se", "4i", 0.2542, 0, 0.7573], ["Se", "8j", 0.2483, 0.1658, 0.2423]], "relaxed_in": "r²SCAN", "starting_structure": "a calculated one from the Alexandria database"}, "ground_state": {"method": "r²SCAN", "program": "our DFT code", "energy_above_hull_meV_per_atom": 0, "band_gap_eV": 1.74, "magnetic_order_without_4f_moments": "none"}, "run_times": {"this_property": ["Our DFT code, HSE06 single point with band energies (12 atoms, 36 k-points, bands at 3 k-points): 77 s on 16 vCPUs (AMD EPYC)."]}}